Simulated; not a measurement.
{"formula": "Cu8Zn2Ga", "space_group": "Immm", "property": "electric field gradients and quadrupole couplings", "method": {"name": "r²SCAN", "program": "dft", "known_error": "In our tests on 74 crystals, 83 quadrupole couplings of various elements lay typically 10% from the measured ones, and within 25% four times in five, though small ones can be far off."}, "notes": ["The gradients are for atoms at rest. Vzz is the tensor's principal value of largest size. A coupling is the size of eQVzz/h, for the isotope's tabulated quadrupole moment Q (Stone, IAEA, INDC(NDS)-0833, 2021). A site's number counts its element's sites in the structure's order."], "caution": "Some of these results are doubtful; see the notes after them.", "structure": {"cell": {"a": 3.546, "b": 7.502, "c": 10.511}, "sites": [["Cu", "4g", 0, 0.239, 0], ["Cu", "4i", 0, 0, 0.1755], ["Cu", "8l", 0, 0.2527, 0.3323], ["Zn", "4j", 0.5, 0, 0.3546], ["Ga", "2b", 0, 0.5, 0.5]], "relaxed_in": "r²SCAN", "starting_structure": "a calculated one from the Alexandria database"}, "values": {"sites": {"Cu1": {"Vzz_1e21_V_per_m2": -2.07, "asymmetry": 0.52, "Vzz_axis": "along c", "isotope": "63Cu", "quadrupole_coupling_size_MHz": 11.0, "highest_NQR_line_MHz": 5.76}, "Cu2": {"Vzz_1e21_V_per_m2": -2.64, "asymmetry": 0.45, "Vzz_axis": "along b", "isotope": "63Cu", "quadrupole_coupling_size_MHz": 14.1, "highest_NQR_line_MHz": 7.26}, "Cu3": {"Vzz_1e21_V_per_m2": 2.06, "asymmetry": 0.02, "Vzz_axis": "at 69° to its shortest bond (to Cu)", "isotope": "63Cu", "quadrupole_coupling_size_MHz": 10.9, "highest_NQR_line_MHz": 5.47}, "Zn": {"Vzz_1e21_V_per_m2": -2.77, "asymmetry": 0.22, "isotope": "67Zn", "quadrupole_coupling_size_MHz": 8.17, "highest_NQR_line_MHz": 2.43}, "Ga": {"Vzz_1e21_V_per_m2": -2.24, "asymmetry": 0.54, "isotope": "69Ga", "quadrupole_coupling_size_MHz": 9.25, "highest_NQR_line_MHz": 4.84}}}, "ground_state": {"method": "r²SCAN", "program": "dft", "energy_above_hull_meV_per_atom": 81, "magnetic_order": "none"}, "notes_on_the_results": {"notes": ["By Löwdin's projections, Cu1's d orbitals hold 9.78 electrons, and dxy + dx²−y² − (dxz + dyz)/2 − dz² is −0.01, with z along the axis of Vzz; Cu2's d orbitals hold 9.79 electrons, and dxy + dx²−y² − (dxz + dyz)/2 − dz² is −0.02, with z along the axis of Vzz; Cu3's d orbitals hold 9.79 electrons, and dxy + dx²−y² − (dxz + dyz)/2 − dz² is −0.02, with z along the axis of Vzz. These counts move charge from anions to cations, so they compare only between sites with like neighbours, and to about 0.03 electron. A positive imbalance makes Vzz more positive, but uneven p orbitals, which aren't counted, often outweigh it.", "At Zn and Ga, a coarser mesh of k-points may change the gradient by up to a quarter, or by 0.04 × 10²¹ V/m² where it is small."]}, "run_times": {"this_property": ["r²SCAN single point with electric field gradients (11 atoms, 1,296 k-points): 35 s on 16 vCPUs (Intel Xeon).", "r²SCAN single point with electric field gradients (11 atoms, 675 k-points): 53 s on 4 vCPUs (Intel Xeon).", "r²SCAN single point (11 atoms, 675 k-points): 60 s on 4 vCPUs (Intel Xeon).", "Together these used 17 vCPU-minutes."]}}